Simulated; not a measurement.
{"title": "Y dissolved in TiAl₃", "series": ["Guests in TiAl₃, on the Al site", "Guests in TiAl₃, on the Ti site", "Y in intermetallic compounds, on a host atom's site"], "method": "Plane-wave PAW DFT in our DFT code, in a neutral periodic cell of the ideal crystal, of fixed size, at 0 K, with no zero-point energy or spin–orbit coupling. The learned potential PET-MAD-S 1.6 proposed starting structures, and gives none of the values. r²SCAN relaxed them with quicker settings: a 2×2×2 k-mesh, a smearing of 0.2 eV, coarser grids, larger cores for a host's late metals, and plane waves that fade out around 390 eV. r²SCAN's energies are single points at those structures, on a 6×6×5 mesh (interpolated from a coarser one) with that cutoff at 390 eV and a search for lower electronic and magnetic states, and are extrapolated from a smearing of 0.1 eV to none. PBEsol, RPBE and optB86b-vdW gave single points on the coarse mesh, with spin only where r²SCAN has moments and with those structures stretched to each one's own lattice, and take r²SCAN's correction for the mesh.", "definitions": "A solution energy is that of putting one guest atom in the crystal, and is positive where that costs energy. The guest comes from hexagonal close-packed Y. A removed host atom goes to a reservoir at either of two limits. Each is where the host meets that pure element (hexagonal close-packed Ti; face-centred cubic Al) or, if that comes first, where the other element's vacancies cost nothing. Each method has its own limits, which are named as in r²SCAN. These are outer bounds, which ignore antisites, the host's other compounds and any that the guest would form. A relaxation volume is by how much the defect would swell the crystal at a fixed shape (which the bulk modulus also assumes), from the cell's pressure. The strain energy is roughly what that swelling would take off the solution energy, and hasn't been taken off. A route's highest saddle includes the making of any vacancy, and so is its activation energy in equilibrium, along its easiest direction. Routes and sites that aren't listed aren't compared, and may be lower.", "known_errors": "These solution energies haven't been checked against measurements. In compounds, activation energies were on average 51% off the measured ones, and 9 of 10 were too high. That misses our mark for the values. In tests, a final mesh 1.6 times as dense moved 9 solution energies by 0.03 eV on average (0.9% of their size, and 0.06 eV at most). Cells of twice the size moved 15 solution energies by 0.05 eV on average (1.4% of their size, and 0.19 eV at most). VASP in our DFT code's place moved 9 solution energies by 0.01 eV on average (0.3% of their size, and 0.03 eV at most).", "host": {"name": "TiAl₃", "structure": "TiAl₃ type", "space_group": "I4/mmm (139)", "r²SCAN lattice constants, Å": [3.825, 3.825, 8.56], "r²SCAN bulk modulus, GPa": 115, "supercell": "108 sites, at least 11.48 Å from their images", "formation energy, eV per atom": {"r²SCAN": -0.44, "PBEsol": -0.4, "RPBE": -0.39, "optB86b-vdW": -0.4}, "r²SCAN mean Bader charges, e": {"Ti": 0.9, "Al": -0.3}, "r²SCAN chemical potentials, in eV from the pure elements'": {"Ti-rich": {"Ti": 0.0, "Al": -0.58}, "Al-rich": {"Ti": -1.74, "Al": 0.0}}}, "sites": {"on the Ti site": {"solution energy, eV": {"against pure Ti": {"r²SCAN": 1.23, "PBEsol": 0.98, "RPBE": 1.01, "optB86b-vdW": 0.94}, "Ti-rich": {"r²SCAN": 1.23, "PBEsol": 0.98, "RPBE": 1.01, "optB86b-vdW": 0.94}, "Al-rich": {"r²SCAN": -0.52, "PBEsol": -0.64, "RPBE": -0.55, "optB86b-vdW": -0.67}}, "agreement": "r²SCAN, PBEsol, RPBE and optB86b-vdW put its value against pure Ti from 0.94 to 1.23 eV, a spread of 24% of r²SCAN's value.", "in r²SCAN": {"guest's nearest atoms' distances, Å": {"Al": [2.81, 2.81, 2.81, 2.81, 2.95, 2.95, 2.95, 2.95, 2.95, 2.95, 2.95, 2.95]}, "guest's Bader charge, e": 1.13, "guest's Bader volume, Å³": 14.9, "guest's moment, μB": 0.0, "relaxation volume, Å³": 15.6, "those distances in the perfect crystal, Å": {"Al": [2.71, 2.71, 2.71, 2.71, 2.87, 2.87, 2.87, 2.87, 2.87, 2.87, 2.87, 2.87]}, "guest's distance from the site, Å": 0.0, "largest move of a host atom, Å": 0.11, "strain energy of the fixed cell, eV": 0.05, "atoms around the guest (x y z from it, Å)": "Al 1.99 -1.99 0.00; Al -1.99 -1.99 0.00; Al -1.99 1.99 0.00; Al 1.99 1.99 0.00; Al 0.00 -1.97 2.19; Al 1.97 0.00 2.19; Al 0.00 -1.97 -2.19; Al -1.97 0.00 2.19; Al 0.00 1.97 2.19; Al 1.97 0.00 -2.19; Al 0.00 1.97 -2.19; Al -1.97 0.00 -2.19"}}, "on the Al site": {"solution energy, eV": {"against pure Al": {"r²SCAN": 1.49, "PBEsol": 1.29, "RPBE": 1.34, "optB86b-vdW": 1.24}, "Ti-rich": {"r²SCAN": 0.91, "PBEsol": 0.75, "RPBE": 0.83, "optB86b-vdW": 0.7}, "Al-rich": {"r²SCAN": 1.49, "PBEsol": 1.29, "RPBE": 1.34, "optB86b-vdW": 1.24}}, "agreement": "r²SCAN, PBEsol, RPBE and optB86b-vdW put its value against pure Al from 1.24 to 1.49 eV, a spread of 17% of r²SCAN's value.", "in r²SCAN": {"guest's nearest atoms' distances, Å": {"Ti": [2.87, 2.87, 2.87, 2.87], "Al": [2.95, 2.95, 2.95, 2.95, 2.95, 2.95, 2.95, 2.95]}, "guest's Bader charge, e": 1.08, "guest's Bader volume, Å³": 15.4, "guest's moment, μB": 0.0, "relaxation volume, Å³": 15.6, "those distances in the perfect crystal, Å": {"Ti": [2.71, 2.71, 2.71, 2.71], "Al": [2.87, 2.87, 2.87, 2.87, 2.87, 2.87, 2.87, 2.87]}, "guest's distance from the site, Å": 0.0, "largest move of a host atom, Å": 0.17, "strain energy of the fixed cell, eV": 0.05, "atoms around the guest (x y z from it, Å)": "Ti -2.03 -2.03 0.00; Ti 2.03 2.03 0.00; Ti 2.03 -2.03 0.00; Ti -2.03 2.03 0.00; Al 1.98 0.00 -2.19; Al 0.00 1.98 -2.19; Al 0.00 -1.98 -2.19; Al 1.98 0.00 2.19; Al -1.98 0.00 -2.19; Al 0.00 1.98 2.19; Al 0.00 -1.98 2.19; Al -1.98 0.00 2.19", "each Wyckoff site's energy over the lowest, with the quicker settings, eV": [["2b", 0.0], ["4d", 0.87]]}}}, "compared": {"Ti-rich": {"lowest of these sites": {"r²SCAN": "Al site", "PBEsol": "Al site", "RPBE": "Al site", "optB86b-vdW": "Al site"}, "each route's highest saddle over the guest on its lowest site, eV": {"by Al vacancies": {"r²SCAN": 3.11, "PBEsol": 2.97, "RPBE": 2.76, "optB86b-vdW": 2.82}}}, "Al-rich": {"lowest of these sites": {"r²SCAN": "Ti site", "PBEsol": "Ti site", "RPBE": "Ti site", "optB86b-vdW": "Ti site"}, "each route's highest saddle over the guest on its lowest site, eV": {"by Al vacancies": {"r²SCAN": 5.7, "PBEsol": 5.44, "RPBE": 5.17, "optB86b-vdW": 5.27}}}}, "run_times": ["r²SCAN relaxation of the perfect supercell, in our DFT code (108 atoms): 36 s on 16 vCPUs (AMD EPYC).", "r²SCAN single points at the full cutoff, on the fine mesh with a search for lower electronic states, and on the coarse mesh, in our DFT code (108 atoms): 503 s on 16 vCPUs (AMD EPYC).", "single points in PBEsol, RPBE, optB86b-vdW, in our DFT code (108 atoms): 72 s on 8 vCPUs (AMD EPYC).", "relaxations of a reference crystal or molecule in each functional, in our DFT code, 8 runs (1 to 4 atoms): 5 to 43 s each on 8 vCPUs (AMD EPYC, Intel Xeon).", "a search for single sites' forms with the learned potential PET-MAD-S 1.6, which only proposes structures, 2 runs (108 atoms): 72 to 116 s each on 4 vCPUs (AMD EPYC).", "r²SCAN relaxations of one site, in our DFT code, 2 runs (108 atoms): 69 to 78 s each on 8 vCPUs (AMD EPYC, Intel Xeon).", "r²SCAN single points at the full cutoff, on the fine mesh with a search for lower electronic states, and on the coarse mesh, in our DFT code, 2 runs (108 atoms): 26 to 69 s each on one H100.", "single points in PBEsol, RPBE, optB86b-vdW, in our DFT code, 2 runs (108 atoms): 15 to 21 s each on one H100."]}